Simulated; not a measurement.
{"material": "TaN on AlGaAs₂(001)", "family": "semiconductors under one contact", "design": {"semiconductor": "AlGaAs2", "face": "(001)", "contact": "TaN"}, "name": "TaN on AlGaAs₂(001)", "semiconductor": "AlGaAs2", "semiconductor_face": "(001)", "contact": "TaN", "contact_structure": "rock salt", "contact_space_group": "Fm-3m", "spin": "none, so any magnetic order is left out", "terminating_element": null, "segregated_element": null, "method": "Periodic cells of alternating semiconductor and contact, each with two interfaces and its own orientation of the contact, which takes the strain. The learned potential PET-MAD chose each cell's endings and arrangement. Our DFT code then relaxed all but the semiconductor's middle in r²SCAN (PAW, 480 eV). A barrier joins r²SCAN's Fermi level to the bulk's HSE06 band edges through the electrostatic potential in that middle, with spin–orbit coupling in the valence edge. It and the interface energy are means of the cell's two interfaces. The interface energy is against the bulk semiconductor and a bulk supercell of the strained contact that is free to distort, at the chemical potentials given, which are in the middle of any range that is left free, and against the pure element for any added atoms. That supercell has the area in which the cell was searched, and is at least 8 Å thick. The interface energy with no reservoir has each cell at the potentials that favour it least, of those that the two crystals allow with the difference between the two mixed elements held as given. A relaxation has settled once its forces are under 0.12 eV/Å and the next step promises under 0.03 eV, or once they are under 0.35 eV/Å and two steps have gained under 0.03 eV.", "check_against_measurements": {"summary": "The calculated electron barriers were compared with 84 published values, for cleanly laid metals and a few silicides on 16 semiconductors, and their difference between two semiconductors under one contact was 0.42 eV off (root mean square), or 0.38 eV without two partly finished cases. Diamond, SiC, GaN and ZnO were then set aside, as their barriers had been 0.6 to 1.2 eV off in separate checks of changing the contact, and on the other eleven it was 0.30 eV off, against 0.58 eV for predicting none, with barriers that were 0.16 eV too low on average, and nearly 0.4 eV on ZnS, ZnTe and CdTe. The difference between two contacts on one III–V crystal was worse than predicting none, and so was that between two nitrides or other such compounds on Si or Ge. On Ge, counting a later comparison, six of the seven contacts that were calculated under 0.35 eV measure 0.49 to 0.60. The ordered alloys, InAs, GaSb, AlSb, AlP, BP, BAs, BeTe, CdSe, the polar faces of CdS, compound contacts on any of these but Si and Ge, hole barriers, interface energies and the effect of changing the face are unchecked.", "properties": {"electron barrier": {"bar": "missed, with an error in a change of 0.42 eV, against a bar of 0.40 and 1.50 for predicting no change, once two partly finished cases are counted", "least_change_taken_as_resolved": "0.45 eV"}}, "failed": {"a barrier's change between two contacts on one III–V crystal": "an error in a change of 0.22 eV, against a bar of 0.40 and 0.17 for predicting no change", "a barrier's change between two nitrides or other such compounds on Si or Ge": "an error in a change of 0.36 eV, against a bar of 0.40 and 0.26 for predicting no change"}}, "notes": ["arsenic's chemical potential is against its layers as r²SCAN relaxed them, which lie much further apart than in grey arsenic", "every interface is clean and at 0 K; the search lets the outer 3 to 4 Å of each crystal mix, which for a reactive metal can take up most or all of the contact, as that may be only 11 Å thick", "the search is short and can miss the lowest arrangement, and the barriers have no image lowering or band bending", "the k-mesh is shifted to leave out the zone's centre, so states at a band's very edge aren't sampled; a negative barrier means that the Fermi level lies in the band, and its size is rough", "VASP supplied the band edges' small steps from the k-mesh to the true extrema, and the spin–orbit shift", "the two mixed elements' chemical potentials differ as the energies of formation of AlAs and GaAs do, or as nearly as the contact allows", "AlGaAs₂ is an ordered crystal, which stands for the alloy with equal parts", "a parent compound's calculated gap is 0.2 to 0.4 eV too narrow, so this crystal's is probably narrower than the real alloy's"], "caution": "Some of these results are doubtful; see the notes after them.", "electron_barrier_eV": 1.24, "hole_barrier_eV": 0.49, "hse06_band_gap_eV": 1.74, "interface_energy_J_per_m2": 0.26, "interface_energy_with_no_reservoir_J_per_m2": 1.43, "values_are": "means over the cells", "cells_without_a_result": 0, "barrier_standard_error_eV": 0.14, "barrier_standard_error_is": "from the difference between a cell's two interfaces", "chemical_potentials_against_the_elements_eV": {"Al": -0.79, "Ga": -0.45, "As": -0.45, "Ta": -0.96, "N": -0.96}, "cells": [{"contact_face": "(111)", "contact_strains_percent": [1.6, -5.2], "area_angstrom2": 96.7, "formula": "Al31As48Ga24N72Ta59", "electron_barrier_eV": 1.3, "hole_barrier_eV": 0.44, "interface_energy_J_per_m2": 0.32, "k_mesh": [4, 4, 1], "largest_force_eV_per_angstrom": 0.119, "relaxation_settled": true, "thickest_mixed_layer_angstrom": 0.0, "contact_atoms": 131, "contact_atoms_over_3.6_angstrom_from_the_semiconductors": 82, "structure_from_the_learned_potential": {"lattice_angstrom": [[4.015, 8.029, 0.0], [-8.029, 8.029, 0.0], [2.963, -3.807, 38.406]], "species": ["N", "N", "N", "N", "N", "N", "N", "N", "N", "N", "N", "N", "Ta", "Ta", "Ta", "Ta", "Ta", "Ta", "Ta", "Ta", "Ta", "Ta", "Ta", "Ta", "N", "N", "N", "N", "N", "N", "N", "N", "N", "N", "N", "N", "Al", "Al", "Al", "Al", "Al", "Al", "As", "As", "As", "As", "As", "As", "Ga", "Ga", "Ga", "Ga", "Ga", "Ga", "As", "As", "As", "As", "As", "As", "Al", "Al", "Al", "Al", "Al", "Al", "As", "As", "As", "As", "As", "As", "Ga", "Ga", "Ga", "Ga", "Ga", "Ga", "As", "As", "As", "As", "As", "As", "Al", "Al", "Al", "Al", "Al", "Al", "As", "As", "As", "As", "As", "As", "Ga", "Ga", "Ga", "Ga", "Ga", "Ga", "As", "As", "As", "As", "As", "As", "Al", "Al", "Al", "Al", "Al", "Al", "As", "As", "As", "As", "As", "As", "Ga", "Ga", "Ga", "Ga", "Ga", "Ga", "As", "As", "As", "As", "As", "As", "Al", "Al", "Al", "Al", "Al", "Al", "Al", "N", "N", "N", "N", "N", "N", "N", "N", "N", "N", "N", "N", "Ta", "Ta", "Ta", "Ta", "Ta", "Ta", "Ta", "Ta", "Ta", "Ta", "Ta", "N", "N", "N", "N", "N", "N", "N", "N", "N", "N", "N", "N", "Ta", "Ta", "Ta", "Ta", "Ta", "Ta", "Ta", "Ta", "Ta", "Ta", "Ta", "Ta", "N", "N", "N", "N", "N", "N", "N", "N", "N", "N", "N", "N", "Ta", "Ta", "Ta", "Ta", "Ta", "Ta", "Ta", "Ta", "Ta", "Ta", "Ta", "Ta", "N", "N", "N", "N", "N", "N", "N", "N", "N", "N", "N", "N", "Ta", "Ta", "Ta", "Ta", "Ta", "Ta", "Ta", "Ta", "Ta", "Ta", "Ta", "Ta"], "cartesian_positions_angstrom": [[0.162, 9.013, -13.957], [-0.68, 0.83, -14.0], [-2.699, 8.901, -14.009], [-5.842, 9.071, -13.875], [-4.502, 11.71, -13.812], [-3.174, 14.288, -13.767], [-4.028, 6.181, -13.897], [-1.084, 6.258, -13.737], [0.671, 3.568, -13.921], [1.988, 6.252, -13.862], [-2.462, 3.699, -13.724], [-1.326, 11.628, -13.839], [1.727, 9.772, -12.685], [-2.644, 7.286, -12.564], [-5.639, 7.261, -12.678], [-1.269, 9.754, -12.578], [0.621, 1.796, -12.529], [3.444, 7.305, -12.456], [-4.224, 9.844, -12.636], [0.383, 7.29, -12.53], [2.048, 4.354, -12.421], [-3.05, 12.492, -12.454], [-0.841, 4.42, -12.442], [-3.934, 4.476, -12.268], [-4.164, 8.084, -11.549], [0.201, 10.737, -11.528], [0.628, 5.465, -11.437], [-4.584, 13.496, -11.448], [-2.43, 5.455, -11.392], [-1.52, 13.501, -11.453], [-2.711, 10.736, -11.416], [-0.942, 2.696, -11.357], [-5.822, 10.679, -11.398], [1.928, 8.056, -11.099], [-1.388, 8.108, -11.056], [-6.924, 8.042, -11.14], [1.934, 6.303, -10.157], [-2.023, 9.689, -9.924], [2.158, 9.682, -9.959], [-1.908, 6.515, -9.907], [-6.15, 6.444, -9.948], [-6.096, 9.504, -9.968], [0.054, 10.04, -8.577], [-4.033, 6.23, -8.556], [-4.117, 14.086, -8.538], [0.052, 6.098, -8.496], [-4.055, 9.87, -8.519], [0.043, 1.896, -8.429], [-4.013, 4.089, -7.221], [-4.025, 12.005, -7.195], [-0.004, 4.023, -7.132], [0.016, 8.087, -7.069], [-4.014, 15.99, -7.004], [-4.011, 8.025, -6.96], [-2.004, 12.045, -5.738], [-6.028, 8.02, -5.602], [2.016, 4.009, -5.703], [1.999, 8.03, -5.628], [-2.029, 4.026, -5.714], [-1.975, 8.036, -5.626], [-2.007, 10.037, -4.256], [-6.022, 6.022, -4.256], [-6.022, 10.037, -4.256], [2.007, 6.022, -4.256], [2.007, 10.037, -4.256], [-2.007, 6.022, -4.256], [0.0, 10.037, -2.844], [-4.015, 6.022, -2.844], [-4.015, 10.037, -2.844], [-4.015, 14.051, -2.844], [0.0, 2.007, -2.844], [0.0, 6.022, -2.844], [0.0, 12.044, -1.422], [-4.015, 8.029, -1.422], [-4.015, 12.044, -1.422], [0.0, 0.0, -1.422], [0.0, 4.015, -1.422], [0.0, 8.029, -1.422], [-2.007, 12.044, 0.0], [-6.022, 8.029, 0.0], [2.007, 4.015, 0.0], [2.007, 8.029, 0.0], [-2.007, 4.015, 0.0], [-2.007, 8.029, 0.0], [-2.007, 10.037, 1.411], [-6.022, 6.022, 1.411], [-6.022, 10.037, 1.411], [2.007, 6.022, 1.411], [2.007, 10.037, 1.411], [-2.007, 6.022, 1.411], [0.0, 10.037, 2.822], [-4.015, 6.022, 2.822], [-4.015, 10.037, 2.822], [-4.015, 14.051, 2.822], [0.0, 2.007, 2.822], [0.0, 6.022, 2.822], [0.0, 12.044, 4.245], [-4.015, 8.029, 4.245], [-4.015, 12.044, 4.245], [0.0, 0.0, 4.245], [0.0, 4.015, 4.245], [0.0, 8.029, 4.245], [-2.009, 12.048, 5.664], [-6.021, 8.022, 5.673], [2.007, 4.022, 5.668], [2.014, 8.048, 5.672], [-2.008, 4.002, 5.68], [-2.01, 8.002, 5.662], [-2.002, 10.022, 7.035], [2.019, 6.04, 7.07], [-6.051, 10.039, 7.07], [-2.045, 6.004, 7.098], [-6.003, 6.016, 7.098], [-1.975, 2.01, 7.12], [-4.013, 9.977, 8.415], [-0.008, 6.054, 8.456], [-0.019, 10.0, 8.46], [-4.005, 14.065, 8.489], [0.028, 2.009, 8.555], [-4.026, 5.971, 8.574], [-3.987, 11.988, 9.792], [-0.001, 4.106, 9.914], [-4.072, 8.04, 9.935], [0.006, 8.017, 9.932], [-0.034, 11.917, 9.97], [4.018, 7.993, 10.016], [-5.935, 11.925, 11.24], [1.975, 8.416, 11.233], [-2.089, 11.913, 11.355], [-1.981, 4.011, 11.372], [-2.06, 8.121, 11.356], [-6.008, 8.036, 11.457], [-2.412, 6.073, 12.629], [-5.847, 5.888, 12.765], [-2.398, 9.978, 12.995], [-6.091, 10.105, 13.025], [-4.858, 12.903, 13.173], [1.64, 7.585, 13.363], [-1.099, 3.816, 13.717], [-4.287, 5.764, 14.01], [-3.324, 13.728, 14.024], [-4.698, 11.129, 14.114], [0.516, 2.939, 14.147], [-1.357, 5.701, 14.159], [1.78, 5.791, 14.241], [-2.937, 8.602, 14.351], [0.19, 8.333, 14.359], [-1.599, 11.014, 14.392], [-5.993, 8.592, 14.44], [-2.578, 3.047, 14.487], [2.986, 8.368, 14.464], [-0.046, 12.047, 15.19], [0.017, 6.545, 15.465], [0.415, 1.273, 15.396], [-4.468, 9.423, 15.509], [1.51, 9.391, 15.635], [-5.988, 6.707, 15.48], [-3.226, 12.016, 15.512], [-2.781, 6.71, 15.395], [-1.299, 9.207, 15.486], [1.822, 4.008, 15.486], [-4.69, 14.577, 15.548], [-4.373, 7.548, 16.63], [-1.615, 12.897, 16.624], [-6.155, 10.31, 16.831], [-2.902, 10.19, 16.763], [0.255, 4.808, 16.662], [-0.1, 10.416, 16.82], [-2.858, 4.977, 16.809], [1.668, 7.423, 16.748], [-7.458, 7.688, 16.909], [-1.429, 7.576, 16.889], [-0.981, 2.206, 16.805], [-4.815, 12.929, 16.937], [2.937, 8.507, 18.16], [-3.18, 13.836, 17.96], [-1.697, 11.295, 18.074], [0.156, 8.515, 17.973], [1.612, 5.825, 18.151], [-4.506, 11.111, 18.006], [-3.077, 8.502, 18.11], [-1.2, 5.728, 17.933], [0.308, 3.245, 18.073], [-5.836, 8.496, 17.996], [-4.391, 5.897, 18.052], [-2.519, 3.129, 17.987], [0.579, 1.358, 19.231], [-5.979, 6.855, 19.471], [-0.079, 12.076, 19.264], [1.377, 9.534, 19.462], [3.28, 6.657, 19.26], [-3.271, 12.222, 19.463], [-1.448, 9.408, 19.204], [0.029, 6.863, 19.421], [1.943, 3.949, 19.312], [-4.608, 9.494, 19.504], [-2.76, 6.654, 19.24], [-1.255, 4.156, 19.485], [1.695, 7.65, 20.594], [-4.887, 13.116, 20.717], [-2.969, 10.356, 20.575], [-1.547, 7.765, 20.69], [0.376, 5.022, 20.59], [-6.233, 10.364, 20.762], [-4.31, 7.619, 20.597], [-2.868, 5.081, 20.725], [-0.989, 2.281, 20.589], [-7.571, 7.763, 20.717], [-1.63, 13.03, 20.604], [-0.214, 10.412, 20.722], [2.902, 8.746, 22.082], [-3.251, 13.926, 21.874], [-1.784, 11.403, 22.056], [0.095, 8.556, 21.839], [1.616, 6.04, 22.113], [-4.584, 11.253, 21.82], [-3.115, 8.753, 22.042], [-1.22, 5.907, 21.857], [0.212, 3.369, 22.017], [-5.902, 8.51, 21.879], [-4.416, 6.019, 22.109], [-2.583, 3.208, 21.814], [0.028, 6.966, 23.353], [1.855, 4.092, 23.2], [-4.68, 9.652, 23.315], [-2.774, 6.905, 23.186], [-1.35, 4.236, 23.307], [0.556, 1.519, 23.228], [-5.998, 6.926, 23.37], [-0.126, 12.143, 23.221], [1.33, 9.629, 23.321], [3.251, 6.939, 23.209], [-3.358, 12.26, 23.334], [-1.468, 9.55, 23.209]]}, "structure_relaxed_in_r2scan": {"lattice_angstrom": [[4.015, 8.029, 0.0], [-8.029, 8.029, 0.0], [2.882, -3.765, 38.418]], "species": ["N", "N", "N", "N", "N", "N", "N", "N", "N", "N", "N", "N", "Ta", "Ta", "Ta", "Ta", "Ta", "Ta", "Ta", "Ta", "Ta", "Ta", "Ta", "Ta", "N", "N", "N", "N", "N", "N", "N", "N", "N", "N", "N", "N", "Al", "Al", "Al", "Al", "Al", "Al", "As", "As", "As", "As", "As", "As", "Ga", "Ga", "Ga", "Ga", "Ga", "Ga", "As", "As", "As", "As", "As", "As", "Al", "Al", "Al", "Al", "Al", "Al", "As", "As", "As", "As", "As", "As", "Ga", "Ga", "Ga", "Ga", "Ga", "Ga", "As", "As", "As", "As", "As", "As", "Al", "Al", "Al", "Al", "Al", "Al", "As", "As", "As", "As", "As", "As", "Ga", "Ga", "Ga", "Ga", "Ga", "Ga", "As", "As", "As", "As", "As", "As", "Al", "Al", "Al", "Al", "Al", "Al", "As", "As", "As", "As", "As", "As", "Ga", "Ga", "Ga", "Ga", "Ga", "Ga", "As", "As", "As", "As", "As", "As", "Al", "Al", "Al", "Al", "Al", "Al", "Al", "N", "N", "N", "N", "N", "N", "N", "N", "N", "N", "N", "N", "Ta", "Ta", "Ta", "Ta", "Ta", "Ta", "Ta", "Ta", "Ta", "Ta", "Ta", "N", "N", "N", "N", "N", "N", "N", "N", "N", "N", "N", "N", "Ta", "Ta", "Ta", "Ta", "Ta", "Ta", "Ta", "Ta", "Ta", "Ta", "Ta", "Ta", "N", "N", "N", "N", "N", "N", "N", "N", "N", "N", "N", "N", "Ta", "Ta", "Ta", "Ta", "Ta", "Ta", "Ta", "Ta", "Ta", "Ta", "Ta", "Ta", "N", "N", "N", "N", "N", "N", "N", "N", "N", "N", "N", "N", "Ta", "Ta", "Ta", "Ta", "Ta", "Ta", "Ta", "Ta", "Ta", "Ta", "Ta", "Ta"], "cartesian_positions_angstrom": [[0.216, 9.079, -13.984], [-0.714, 0.96, -14.022], [-2.652, 8.952, -14.017], [-5.887, 9.096, -13.845], [-4.552, 11.808, -13.804], [-3.145, 14.332, -13.746], [-4.04, 6.186, -13.902], [-1.037, 6.249, -13.724], [0.626, 3.604, -13.825], [1.978, 6.301, -13.917], [-2.422, 3.662, -13.687], [-1.364, 11.687, -13.836], [1.706, 9.675, -12.582], [-2.605, 7.288, -12.642], [-5.601, 7.289, -12.635], [-1.213, 9.697, -12.578], [0.624, 1.635, -12.47], [3.359, 7.337, -12.493], [-4.239, 9.868, -12.702], [0.422, 7.321, -12.498], [2.05, 4.277, -12.355], [-3.054, 12.437, -12.461], [-0.892, 4.392, -12.368], [-3.964, 4.505, -12.309], [-4.114, 8.054, -11.587], [0.188, 10.778, -11.557], [0.639, 5.437, -11.446], [-4.603, 13.476, -11.468], [-2.416, 5.462, -11.403], [-1.537, 13.491, -11.454], [-2.697, 10.706, -11.451], [-0.907, 2.683, -11.364], [-5.812, 10.629, -11.368], [1.923, 8.021, -10.986], [-1.372, 8.115, -11.053], [-6.86, 8.023, -11.048], [1.936, 6.263, -10.134], [-2.008, 9.686, -9.944], [2.201, 9.633, -9.892], [-1.94, 6.543, -9.929], [-6.218, 6.442, -9.964], [-6.047, 9.493, -9.91], [0.065, 10.043, -8.589], [-4.067, 6.221, -8.585], [-4.132, 14.06, -8.517], [0.014, 6.086, -8.506], [-4.015, 9.881, -8.509], [0.081, 1.915, -8.406], [-4.014, 4.086, -7.219], [-4.024, 12.004, -7.157], [-0.011, 4.04, -7.105], [0.01, 8.08, -7.074], [-4.015, 15.986, -6.995], [-4.009, 8.012, -6.968], [-1.999, 12.045, -5.734], [-6.024, 8.02, -5.607], [2.011, 4.009, -5.696], [1.994, 8.03, -5.635], [-2.037, 4.027, -5.712], [-1.978, 8.034, -5.631], [-2.007, 10.037, -4.256], [-6.022, 6.022, -4.256], [-6.022, 10.037, -4.256], [2.007, 6.022, -4.256], [2.007, 10.037, -4.256], [-2.007, 6.022, -4.256], [0.0, 10.037, -2.844], [-4.015, 6.022, -2.844], [-4.015, 10.037, -2.844], [-4.015, 14.051, -2.844], [0.0, 2.007, -2.844], [0.0, 6.022, -2.844], [0.0, 12.044, -1.422], [-4.015, 8.029, -1.422], [-4.015, 12.044, -1.422], [0.0, 0.0, -1.422], [0.0, 4.015, -1.422], [0.0, 8.029, -1.422], [-2.007, 12.044, 0.0], [-6.022, 8.029, 0.0], [2.007, 4.015, 0.0], [2.007, 8.029, 0.0], [-2.007, 4.015, 0.0], [-2.007, 8.029, 0.0], [-2.007, 10.037, 1.411], [-6.022, 6.022, 1.411], [-6.022, 10.037, 1.411], [2.007, 6.022, 1.411], [2.007, 10.037, 1.411], [-2.007, 6.022, 1.411], [0.0, 10.037, 2.822], [-4.015, 6.022, 2.822], [-4.015, 10.037, 2.822], [-4.015, 14.051, 2.822], [0.0, 2.007, 2.822], [0.0, 6.022, 2.822], [0.0, 12.044, 4.245], [-4.015, 8.029, 4.245], [-4.015, 12.044, 4.245], [0.0, 0.0, 4.245], [0.0, 4.015, 4.245], [0.0, 8.029, 4.245], [-2.008, 12.041, 5.658], [-6.022, 8.012, 5.672], [2.009, 4.009, 5.659], [2.018, 8.037, 5.666], [-2.009, 3.99, 5.674], [-2.007, 7.989, 5.657], [-1.998, 10.01, 7.029], [2.035, 6.023, 7.061], [-6.047, 10.03, 7.071], [-2.034, 5.988, 7.096], [-6.002, 6.001, 7.099], [-1.97, 1.994, 7.119], [-4.006, 9.962, 8.414], [0.012, 6.025, 8.438], [-0.017, 9.968, 8.457], [-4.0, 14.043, 8.494], [0.035, 2.006, 8.566], [-4.018, 5.961, 8.572], [-3.973, 11.962, 9.789], [0.012, 4.107, 9.92], [-4.077, 8.034, 9.936], [-0.01, 7.969, 9.914], [0.0, 11.897, 9.938], [4.018, 7.979, 9.998], [-5.909, 11.9, 11.259], [1.961, 8.424, 11.195], [-2.055, 11.895, 11.328], [-1.968, 4.039, 11.358], [-2.054, 8.053, 11.345], [-6.024, 8.029, 11.466], [-2.523, 6.043, 12.671], [-5.845, 5.863, 12.727], [-2.247, 9.946, 12.921], [-6.102, 10.114, 13.071], [-4.874, 12.898, 13.192], [1.658, 7.618, 13.352], [-1.074, 3.81, 13.667], [-4.253, 5.763, 13.919], [-3.314, 13.719, 14.02], [-4.732, 11.193, 14.203], [0.532, 2.96, 14.176], [-1.35, 5.689, 14.147], [1.793, 5.817, 14.23], [-2.923, 8.648, 14.286], [0.208, 8.378, 14.333], [-1.585, 11.03, 14.372], [-5.975, 8.618, 14.427], [-2.561, 3.062, 14.441], [3.006, 8.396, 14.425], [-0.005, 12.084, 15.124], [-0.017, 6.579, 15.444], [0.433, 1.248, 15.433], [-4.426, 9.453, 15.496], [1.535, 9.446, 15.628], [-5.99, 6.737, 15.431], [-3.173, 11.98, 15.51], [-2.704, 6.734, 15.403], [-1.298, 9.163, 15.449], [1.751, 4.106, 15.527], [-4.631, 14.635, 15.524], [-4.335, 7.567, 16.616], [-1.545, 12.894, 16.545], [-6.148, 10.347, 16.822], [-2.867, 10.155, 16.716], [0.248, 4.836, 16.697], [-0.104, 10.413, 16.768], [-2.852, 4.982, 16.781], [1.696, 7.452, 16.733], [-7.432, 7.73, 16.927], [-1.434, 7.663, 16.919], [-0.973, 2.228, 16.739], [-4.824, 12.995, 16.879], [2.951, 8.564, 18.176], [-3.151, 13.872, 17.931], [-1.74, 11.291, 18.018], [0.205, 8.554, 17.974], [1.588, 5.859, 18.14], [-4.474, 11.197, 17.952], [-3.082, 8.575, 18.161], [-1.192, 5.805, 17.884], [0.25, 3.158, 18.11], [-5.784, 8.515, 18.021], [-4.426, 5.91, 18.035], [-2.513, 3.118, 17.955], [0.592, 1.341, 19.278], [-5.992, 6.867, 19.484], [-0.137, 12.091, 19.218], [1.356, 9.575, 19.487], [3.276, 6.681, 19.226], [-3.277, 12.266, 19.449], [-1.442, 9.445, 19.225], [0.037, 6.895, 19.427], [1.92, 4.026, 19.229], [-4.643, 9.613, 19.481], [-2.788, 6.713, 19.187], [-1.308, 4.257, 19.416], [1.701, 7.699, 20.608], [-4.956, 13.167, 20.703], [-2.981, 10.419, 20.582], [-1.596, 7.764, 20.711], [0.359, 5.066, 20.593], [-6.284, 10.492, 20.711], [-4.329, 7.734, 20.57], [-2.96, 5.159, 20.667], [-0.996, 2.436, 20.548], [-7.635, 7.754, 20.726], [-1.638, 13.057, 20.632], [-0.258, 10.447, 20.718], [2.841, 8.875, 22.023], [-3.309, 13.973, 21.896], [-1.821, 11.468, 22.099], [0.041, 8.589, 21.816], [1.555, 6.112, 22.111], [-4.614, 11.301, 21.803], [-3.155, 8.798, 22.067], [-1.303, 5.93, 21.875], [0.179, 3.42, 22.066], [-5.966, 8.641, 21.777], [-4.462, 6.129, 22.092], [-2.625, 3.319, 21.792], [-0.064, 7.04, 23.37], [1.821, 4.169, 23.193], [-4.802, 9.712, 23.288], [-2.806, 6.968, 23.203], [-1.422, 4.285, 23.337], [0.469, 1.563, 23.232], [-6.099, 7.122, 23.312], [-0.163, 12.264, 23.193], [1.219, 9.728, 23.25], [3.202, 7.09, 23.186], [-3.453, 12.327, 23.326], [-1.506, 9.649, 23.204]]}}, {"contact_face": "(111)", "contact_strains_percent": [5.5, 1.5], "area_angstrom2": 80.6, "formula": "Al23As40Ga21N54Ta45", "electron_barrier_eV": 1.19, "hole_barrier_eV": 0.55, "interface_energy_J_per_m2": 0.21, "rough_electron_barriers_at_the_semiconductors_upper_and_lower_faces_from_the_field_in_its_middle_eV": [0.92, 1.47], "k_mesh": [6, 2, 1], "largest_force_eV_per_angstrom": 0.111, "relaxation_settled": true, "thickest_mixed_layer_angstrom": 0.1, "contact_atoms": 99, "contact_atoms_over_3.6_angstrom_from_the_semiconductors": 62, "structure_from_the_learned_potential": {"lattice_angstrom": [[4.015, 4.015, 0.0], [-12.044, 8.029, 0.0], [4.959, -3.096, 37.72]], "species": ["N", "N", "N", "N", "N", "N", "N", "N", "N", "Ta", "Ta", "Ta", "Ta", "Ta", "Ta", "Ta", "Ta", "Ta", "N", "N", "N", "N", "N", "N", "N", "N", "N", "Ta", "Al", "Al", "Al", "Ga", "As", "As", "As", "As", "As", "Ga", "Ga", "Ga", "Ga", "Ga", "As", "As", "As", "As", "As", "Al", "Al", "Al", "Al", "Al", "As", "As", "As", "As", "As", "Ga", "Ga", "Ga", "Ga", "Ga", "As", "As", "As", "As", "As", "Al", "Al", "Al", "Al", "Al", "As", "As", "As", "As", "As", "Ga", "Ga", "Ga", "Ga", "Ga", "As", "As", "As", "As", "As", "Al", "Al", "Al", "Al", "Al", "As", "As", "As", "As", "As", "Ga", "Ga", "Ga", "Ga", "Ga", "As", "As", "As", "As", "As", "Al", "Al", "Al", "Al", "Al", "N", "N", "N", "N", "N", "N", "N", "N", "N", "Ta", "Ta", "Ta", "Ta", "Ta", "Ta", "Ta", "Ta", "N", "N", "N", "N", "N", "N", "N", "N", "N", "Ta", "Ta", "Ta", "Ta", "Ta", "Ta", "Ta", "Ta", "Ta", "N", "N", "N", "N", "N", "N", "N", "N", "N", "Ta", "Ta", "Ta", "Ta", "Ta", "Ta", "Ta", "Ta", "Ta", "N", "N", "N", "N", "N", "N", "N", "N", "N", "Ta", "Ta", "Ta", "Ta", "Ta", "Ta", "Ta", "Ta", "Ta"], "cartesian_positions_angstrom": [[0.326, 4.422, -13.792], [-9.473, 10.268, -13.889], [-1.848, 6.629, -13.844], [-5.007, 5.86, -13.862], [-10.127, 7.288, -13.823], [-0.432, 1.53, -13.858], [-4.025, 9.153, -13.858], [-2.54, 3.67, -13.853], [-7.198, 7.974, -13.747], [0.032, 6.296, -12.675], [-10.998, 8.745, -12.497], [-6.268, 4.499, -12.64], [-7.59, 9.892, -12.741], [-5.225, 7.643, -12.563], [2.178, 4.11, -12.709], [-0.826, 3.213, -12.374], [-3.398, 5.164, -12.521], [-8.51, 6.865, -12.274], [-8.229, 11.525, -11.472], [-5.781, 9.496, -11.592], [-6.663, 6.335, -11.519], [0.986, 2.678, -11.563], [-3.545, 7.157, -11.51], [-2.179, 1.868, -11.48], [-9.05, 8.639, -11.518], [-1.41, 4.964, -11.458], [-4.592, 3.938, -11.365], [-1.874, 6.608, -10.48], [-9.453, 10.243, -10.492], [-6.119, 6.632, -9.705], [-2.009, 1.957, -9.649], [-5.979, 9.161, -9.613], [-3.888, 6.034, -8.637], [0.193, 1.994, -8.633], [-8.031, 10.046, -8.508], [-0.111, 6.06, -8.493], [-8.043, 5.982, -8.389], [-0.019, 3.955, -7.127], [-3.966, 4.091, -7.114], [-8.129, 8.043, -7.068], [-3.954, 7.957, -7.059], [-8.038, 12.09, -7.131], [-10.098, 8.034, -5.632], [-1.95, 8.031, -5.65], [-6.032, 8.02, -5.686], [1.994, 4.018, -5.689], [-1.992, 4.016, -5.664], [-6.022, 10.037, -4.256], [-2.007, 6.022, -4.256], [-6.022, 6.022, -4.256], [-10.037, 10.037, -4.256], [-2.007, 2.007, -4.256], [-8.029, 6.022, -2.844], [0.0, 6.022, -2.844], [-4.015, 6.022, -2.844], [-8.029, 10.037, -2.844], [0.0, 2.007, -2.844], [-8.029, 8.029, -1.422], [-4.015, 4.015, -1.422], [-4.015, 8.029, -1.422], [0.0, 0.0, -1.422], [0.0, 4.015, -1.422], [-10.037, 8.029, 0.0], [-2.007, 8.029, 0.0], [-6.022, 8.029, 0.0], [2.007, 4.015, 0.0], [-2.007, 4.015, 0.0], [-6.022, 10.037, 1.411], [-2.007, 6.022, 1.411], [-6.022, 6.022, 1.411], [-10.037, 10.037, 1.411], [-2.007, 2.007, 1.411], [-8.029, 6.022, 2.822], [0.0, 6.022, 2.822], [-4.015, 6.022, 2.822], [-8.029, 10.037, 2.822], [0.0, 2.007, 2.822], [-8.029, 8.029, 4.245], [-4.015, 4.015, 4.245], [-4.015, 8.029, 4.245], [0.0, 0.0, 4.245], [0.0, 4.015, 4.245], [-10.035, 8.027, 5.683], [-2.006, 8.034, 5.66], [-6.026, 8.041, 5.674], [2.009, 4.003, 5.666], [-2.007, 3.998, 5.675], [-1.995, 6.025, 7.054], [-6.028, 6.028, 7.065], [-2.007, 1.98, 7.086], [2.01, 2.009, 7.094], [-6.037, 10.039, 7.106], [-4.005, 6.033, 8.456], [-0.01, 5.989, 8.482], [-8.02, 6.017, 8.498], [0.001, 1.984, 8.508], [-8.046, 10.056, 8.54], [-3.954, 4.022, 9.838], [-4.007, 8.016, 9.906], [-8.061, 8.02, 9.922], [-0.048, 3.976, 9.931], [0.011, 0.019, 9.999], [-1.91, 7.907, 11.276], [-6.025, 8.134, 11.322], [1.93, 4.21, 11.362], [-2.069, 3.917, 11.4], [-9.993, 7.902, 11.454], [-5.89, 6.005, 12.44], [1.958, 2.095, 12.464], [-1.722, 5.899, 12.83], [-2.663, 2.087, 13.135], [-6.242, 9.892, 13.252], [-0.247, 5.009, 14.027], [-7.538, 8.614, 14.143], [-4.816, 9.056, 14.214], [-7.195, 11.283, 14.213], [-5.692, 5.974, 14.255], [1.842, 2.32, 14.283], [-3.335, 3.704, 14.289], [-2.587, 6.778, 14.281], [-1.242, 1.654, 14.325], [0.542, 0.888, 15.115], [-3.232, 8.714, 15.181], [-3.827, 5.41, 15.168], [-8.404, 9.961, 15.331], [-6.239, 7.799, 15.293], [-1.374, 3.559, 15.288], [1.421, 4.251, 15.408], [-0.753, 6.493, 15.506], [-4.325, 7.289, 16.578], [3.26, 3.798, 16.517], [-7.406, 6.464, 16.492], [-5.23, 4.344, 16.516], [-2.851, 2.126, 16.591], [0.088, 2.775, 16.637], [-9.774, 8.738, 16.587], [-2.211, 5.073, 16.604], [-6.655, 9.496, 16.671], [-8.006, 8.116, 17.768], [-4.695, 9.22, 17.645], [1.923, 2.569, 17.748], [-11.022, 7.374, 17.742], [-0.291, 4.719, 17.656], [-1.265, 1.44, 17.868], [-2.431, 6.961, 17.724], [-3.566, 3.74, 17.838], [-5.688, 5.947, 17.858], [-6.074, 7.871, 18.904], [-7.166, 4.558, 19.008], [-8.334, 9.99, 18.96], [-9.405, 6.721, 19.07], [1.232, 4.136, 19.125], [0.643, 1.188, 19.012], [-0.83, 6.3, 19.118], [-1.636, 3.426, 18.932], [-3.748, 5.64, 18.984], [-9.625, 8.625, 20.11], [-6.685, 9.413, 20.332], [-0.078, 2.786, 20.331], [3.21, 3.802, 20.066], [-2.165, 5.009, 20.388], [-2.919, 2.006, 20.191], [-4.503, 7.227, 20.272], [-5.251, 4.254, 20.078], [-7.45, 6.459, 20.068], [-8.098, 7.992, 21.508], [-4.701, 9.136, 21.384], [1.847, 2.352, 21.447], [-11.056, 7.382, 21.343], [-0.253, 4.684, 21.46], [-1.321, 1.326, 21.56], [-2.572, 6.981, 21.348], [-3.679, 3.618, 21.473], [-5.815, 5.852, 21.501], [0.485, 0.932, 22.802], [-8.301, 9.938, 22.604], [-1.754, 3.305, 22.588], [1.348, 4.11, 22.829], [-3.85, 5.516, 22.616], [-0.96, 6.314, 22.76], [-6.163, 7.77, 22.586], [-7.095, 4.54, 22.791], [-9.429, 6.709, 22.742]]}, "structure_relaxed_in_r2scan": {"lattice_angstrom": [[4.015, 4.015, 0.0], [-12.044, 8.029, 0.0], [4.82, -3.171, 37.733]], "species": ["N", "N", "N", "N", "N", "N", "N", "N", "N", "Ta", "Ta", "Ta", "Ta", "Ta", "Ta", "Ta", "Ta", "Ta", "N", "N", "N", "N", "N", "N", "N", "N", "N", "Ta", "Al", "Al", "Al", "Ga", "As", "As", "As", "As", "As", "Ga", "Ga", "Ga", "Ga", "Ga", "As", "As", "As", "As", "As", "Al", "Al", "Al", "Al", "Al", "As", "As", "As", "As", "As", "Ga", "Ga", "Ga", "Ga", "Ga", "As", "As", "As", "As", "As", "Al", "Al", "Al", "Al", "Al", "As", "As", "As", "As", "As", "Ga", "Ga", "Ga", "Ga", "Ga", "As", "As", "As", "As", "As", "Al", "Al", "Al", "Al", "Al", "As", "As", "As", "As", "As", "Ga", "Ga", "Ga", "Ga", "Ga", "As", "As", "As", "As", "As", "Al", "Al", "Al", "Al", "Al", "N", "N", "N", "N", "N", "N", "N", "N", "N", "Ta", "Ta", "Ta", "Ta", "Ta", "Ta", "Ta", "Ta", "N", "N", "N", "N", "N", "N", "N", "N", "N", "Ta", "Ta", "Ta", "Ta", "Ta", "Ta", "Ta", "Ta", "Ta", "N", "N", "N", "N", "N", "N", "N", "N", "N", "Ta", "Ta", "Ta", "Ta", "Ta", "Ta", "Ta", "Ta", "Ta", "N", "N", "N", "N", "N", "N", "N", "N", "N", "Ta", "Ta", "Ta", "Ta", "Ta", "Ta", "Ta", "Ta", "Ta"], "cartesian_positions_angstrom": [[0.278, 4.397, -13.768], [-9.398, 10.255, -13.925], [-1.892, 6.659, -13.808], [-4.921, 5.733, -13.84], [-10.002, 7.324, -13.83], [-0.348, 1.56, -13.823], [-3.968, 9.211, -13.827], [-2.5, 3.664, -13.824], [-7.113, 8.021, -13.778], [0.044, 6.304, -12.669], [-10.959, 8.696, -12.498], [-6.351, 4.512, -12.575], [-7.508, 9.918, -12.76], [-5.133, 7.593, -12.571], [2.209, 4.087, -12.784], [-0.785, 3.229, -12.306], [-3.367, 5.095, -12.436], [-8.558, 6.854, -12.284], [-8.209, 11.531, -11.479], [-5.756, 9.49, -11.564], [-6.64, 6.303, -11.528], [1.014, 2.678, -11.56], [-3.522, 7.114, -11.441], [-2.152, 1.864, -11.513], [-9.001, 8.643, -11.51], [-1.368, 4.948, -11.414], [-4.585, 3.922, -11.336], [-1.846, 6.589, -10.428], [-9.428, 10.234, -10.496], [-6.106, 6.623, -9.702], [-2.014, 1.935, -9.662], [-5.98, 9.134, -9.586], [-3.893, 6.03, -8.614], [0.182, 2.006, -8.63], [-8.018, 10.058, -8.502], [-0.09, 6.049, -8.465], [-8.039, 5.983, -8.396], [-0.021, 3.942, -7.105], [-3.963, 4.088, -7.094], [-8.126, 8.046, -7.07], [-3.963, 7.966, -7.047], [-8.039, 12.104, -7.126], [-10.093, 8.036, -5.637], [-1.957, 8.029, -5.652], [-6.041, 8.022, -5.682], [1.998, 4.018, -5.688], [-1.993, 4.013, -5.653], [-6.022, 10.037, -4.256], [-2.007, 6.022, -4.256], [-6.022, 6.022, -4.256], [-10.037, 10.037, -4.256], [-2.007, 2.007, -4.256], [-8.029, 6.022, -2.844], [0.0, 6.022, -2.844], [-4.015, 6.022, -2.844], [-8.029, 10.037, -2.844], [0.0, 2.007, -2.844], [-8.029, 8.029, -1.422], [-4.015, 4.015, -1.422], [-4.015, 8.029, -1.422], [0.0, 0.0, -1.422], [0.0, 4.015, -1.422], [-10.037, 8.029, 0.0], [-2.007, 8.029, 0.0], [-6.022, 8.029, 0.0], [2.007, 4.015, 0.0], [-2.007, 4.015, 0.0], [-6.022, 10.037, 1.411], [-2.007, 6.022, 1.411], [-6.022, 6.022, 1.411], [-10.037, 10.037, 1.411], [-2.007, 2.007, 1.411], [-8.029, 6.022, 2.822], [0.0, 6.022, 2.822], [-4.015, 6.022, 2.822], [-8.029, 10.037, 2.822], [0.0, 2.007, 2.822], [-8.029, 8.029, 4.245], [-4.015, 4.015, 4.245], [-4.015, 8.029, 4.245], [0.0, 0.0, 4.245], [0.0, 4.015, 4.245], [-10.034, 8.032, 5.681], [-2.006, 8.042, 5.658], [-6.026, 8.048, 5.673], [2.009, 4.008, 5.662], [-2.008, 4.005, 5.673], [-1.999, 6.033, 7.05], [-6.023, 6.035, 7.063], [-2.007, 1.987, 7.08], [2.014, 2.016, 7.087], [-6.032, 10.046, 7.106], [-4.006, 6.044, 8.461], [-0.011, 6.0, 8.476], [-8.012, 6.026, 8.5], [0.004, 1.999, 8.498], [-8.045, 10.069, 8.538], [-3.961, 4.028, 9.829], [-4.007, 8.026, 9.908], [-8.048, 8.033, 9.912], [-0.06, 3.99, 9.915], [0.009, 0.039, 9.982], [-1.903, 7.902, 11.287], [-6.027, 8.159, 11.33], [1.92, 4.236, 11.343], [-2.074, 3.932, 11.387], [-9.994, 7.921, 11.44], [-5.87, 6.015, 12.418], [1.949, 2.12, 12.431], [-1.716, 5.889, 12.836], [-2.639, 2.098, 13.139], [-6.207, 9.944, 13.265], [-0.25, 5.036, 14.032], [-7.477, 8.638, 14.154], [-4.767, 9.142, 14.215], [-7.176, 11.325, 14.206], [-5.641, 6.014, 14.226], [1.861, 2.322, 14.249], [-3.3, 3.707, 14.28], [-2.558, 6.795, 14.268], [-1.214, 1.665, 14.301], [0.516, 0.94, 15.092], [-3.198, 8.779, 15.157], [-3.745, 5.428, 15.189], [-8.407, 9.996, 15.281], [-6.19, 7.754, 15.273], [-1.33, 3.607, 15.28], [1.459, 4.26, 15.459], [-0.735, 6.531, 15.526], [-4.314, 7.359, 16.536], [3.385, 3.73, 16.519], [-7.362, 6.549, 16.504], [-5.246, 4.4, 16.481], [-2.857, 2.122, 16.628], [0.072, 2.722, 16.602], [-9.701, 8.798, 16.539], [-2.222, 5.034, 16.611], [-6.628, 9.479, 16.708], [-8.022, 8.185, 17.829], [-4.637, 9.295, 17.607], [1.886, 2.663, 17.74], [-10.796, 7.396, 17.723], [-0.31, 4.705, 17.63], [-1.233, 1.36, 17.848], [-2.389, 6.947, 17.687], [-3.599, 3.764, 17.869], [-5.639, 5.952, 17.893], [-6.022, 7.83, 18.932], [-7.142, 4.558, 18.981], [-8.358, 10.043, 18.974], [-9.443, 6.606, 19.159], [1.184, 4.125, 19.145], [0.656, 1.136, 18.986], [-0.873, 6.257, 19.109], [-1.648, 3.308, 18.956], [-3.752, 5.679, 18.985], [-9.62, 8.553, 20.079], [-6.713, 9.353, 20.378], [-0.078, 2.694, 20.421], [3.18, 3.85, 20.114], [-2.204, 4.928, 20.378], [-2.964, 1.999, 20.174], [-4.46, 7.221, 20.386], [-5.24, 4.23, 20.058], [-7.485, 6.475, 20.057], [-8.19, 7.946, 21.569], [-4.709, 9.088, 21.394], [1.81, 2.294, 21.456], [-11.07, 7.282, 21.366], [-0.368, 4.66, 21.433], [-1.437, 1.281, 21.611], [-2.518, 6.919, 21.367], [-3.702, 3.544, 21.485], [-5.871, 5.829, 21.459], [0.402, 0.71, 22.835], [-8.408, 9.926, 22.592], [-1.8, 3.243, 22.58], [1.156, 4.058, 22.864], [-3.918, 5.448, 22.521], [-0.998, 6.282, 22.827], [-6.248, 7.742, 22.574], [-7.129, 4.477, 22.845], [-9.428, 6.608, 22.781]]}}], "notes_on_the_results": {"notes": ["at this strain the contact's ideal crystal is unstable, and distorts in the cell as it does in the bulk; the interface energy is rough, since a thin film needn't distort just as that bulk does, and each 0.03 eV an atom between them is worth about 0.3 J/m², or 31% of a typical 1 J/m²", "the search could add or remove atoms at the chemical potentials given, as if from a reservoir, and the interface energy includes what that gained; had the two crystals been their only source, with pure elements left over or the alloy's proportions shifted, the same cells would give 1.43 J/m², or less if those elements reacted in turn", "along (001) this ordered alloy is a stack of pure planes, and the search tried only three of each face's four endings, so which parent compound's layer meets the contact, and a surplus of up to a plane, may come from that limit or from only a slight preference"]}, "run_times": ["structure search with the learned potential PET-MAD, 7 runs (105 to 234 atoms): 507 to 1,180 s each on 16 vCPUs (AMD EPYC).", "r²SCAN relaxation in our DFT code, 2 runs (183 to 234 atoms): 777 to 819 s each on 16 vCPUs (AMD EPYC, Intel Xeon).", "r²SCAN single point in our DFT code (234 atoms): 558 s on 60 vCPUs (AMD EPYC).", "r²SCAN single point in our DFT code (183 atoms): 227 s on 16 vCPUs (AMD EPYC).", "r²SCAN single points of the bulk references in our DFT code (2 atoms): 4 s on 16 vCPUs (AMD EPYC).", "relaxation of the strained bulk contact with the learned potential PET-MAD, 2 runs (2 atoms): 17 to 18 s each on 4 vCPUs (AMD EPYC).", "relaxations of a shaken bulk supercell with the learned potential PET-MAD, 2 runs (72 to 96 atoms): 65 to 75 s each on 16 vCPUs (AMD EPYC).", "r²SCAN relaxation of a bulk supercell of the contact in our DFT code, 2 runs (72 to 96 atoms): 180 to 1,355 s each on 16 vCPUs (AMD EPYC, Intel Xeon).", "r²SCAN single point of a bulk supercell of the contact in our DFT code, 4 runs (72 to 96 atoms): 46 to 491 s each on 16 vCPUs (Intel Xeon)."]}